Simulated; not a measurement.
{"formula": "AcGaRuO6", "space_group": "P-31c", "property": "effective masses", "method": {"name": "r²SCAN without spin–orbit coupling or phonons, as the bare bands' conductivity masses, averaged over each edge's carriers at 300 K", "program": "The DFT code and BoltzTraP2 26.3.1"}, "notes": ["A carrier's mass is the harmonic mean over directions.", "The distance to the next band is the least at one k-point, among the states within 0.1 eV of the edge.", "The masses are averaged over magnetic domains.", "Spin–orbit coupling on its heavy atoms can change the masses markedly.", "The moments are held in their order, which a real crystal may have lost at 300 K. Another order, even of nearly the same energy, can halve or double a heavy mass.", "The remaining notes are on the crystal's structure and ground state.", "The magnetic orders were compared without spin–orbit coupling, which is strong on Ru, and can change which is lowest.", "r²SCAN can choose the wrong magnetic order, or give one to a crystal that really has none."], "caution": "Some of these results are doubtful; see the notes after them.", "structure": {"cell": {"a": 5.165, "c": 10.64}, "sites": [["Ga", "2c", "1/3", "2/3", 0.25], ["Ac", "2b", 0, 0, 0], ["Ru", "2d", "2/3", "1/3", 0.25], ["O", "12i", 0.0085, 0.3903, 0.6471]], "relaxed_in": "r²SCAN", "starting_structure": "a calculated one from the Alexandria database"}, "values": {"electron_mass_mₑ": 4.2, "electron_masses_by_direction_mₑ": {"in the ab plane": 3.9, "along c": 4.9}, "electron_density_of_states_mass_mₑ": 4.3, "effective_density_of_conduction_states_at_300_K_per_cm3": 2.2e+20, "distance_to_the_next_conduction_band_of_its_spin_eV": 0.0, "hole_mass_mₑ": 8.3, "hole_masses_by_direction_mₑ": {"in the ab plane": 8.5, "along c": 8.0}, "hole_density_of_states_mass_mₑ": 11, "effective_density_of_valence_states_at_300_K_per_cm3": 8.6e+20, "distance_to_the_next_valence_band_of_its_spin_eV": 0.0}, "ground_state": {"method": "r²SCAN", "program": "dft", "energy_above_hull_meV_per_atom": 42, "magnetic_order": "antiferromagnetic"}, "notes_on_the_results": {"notes": ["The gap of these bands, 0.32 eV, is well under HSE06's, 1.52, but HSE06 can overstate the gaps of such compounds, so either may be the nearer.", "The real crystal may be a metal, without these band edges.", "The magnetic cell is twice as large as the crystal's primitive cell. That folds the bands, so the next band can be the same one, brought from another wavevector.", "The remaining notes are on the crystal's structure and ground state.", "In its magnetic order, a distortion strains the crystal by up to 2.4% and shifts atoms by up to 0.08 Å, which is averaged out in the structure that is given.", "The ground state's band edges weren't searched for again with spin–orbit coupling, so its gap with that may be too wide.", "Without a U, the gap in r²SCAN of a compound with moments on an open d shell can be several times too narrow."], "on_the_method": {"known_error": "We have no test on magnets or on bands as narrow as its electrons' and holes', whose masses depend strongly on the functional, and whose real carriers often hop as small polarons."}}, "run_times": {"this_property": ["r²SCAN single point with band energies, 6 runs (36 atoms, 90 k-points, spin-polarised): from 1.7 min (bands at 1 k-point) to 8.6 min (bands at 320 k-points) on 16 vCPUs (Intel Xeon), summing to 31 min.", "BoltzTraP2, band interpolation and Boltzmann transport (36 atoms, 12 bands, 450 irreducible k-points): 5 s on 4 vCPUs (AMD EPYC).", "Together these used 8.3 vCPU-hours."]}}